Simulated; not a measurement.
{"formula": "YMn2AlC", "space_group": "Cmcm", "property": "orbital make-up of the electronic states", "method": {"name": "r²SCAN, with Löwdin's projections of the states", "program": "our DFT code", "known_error": "In our tests on 61 crystals, our DFT code and VASP agreed within 0.05 eV on a centre and 1 point on a share nine times in ten, but another choice of orbitals often changes a share by 10 to 60% of itself, and typically moves a centre by 0.1 eV, or by 0.3 for an early metal's d and 0.7 for a metal's p."}, "notes": ["Our DFT code projects the states on free atoms' orbitals, made orthogonal by Löwdin's method, and our own script averages over energy, so counts and shares are approximate.", "A shell's centre is the mean energy of the middle 80% of its filled states, over all its element's atoms, and its marks are the means around their 10% and 90% points. Its count includes its share of the bonds, so a formally empty shell has one too.", "Energies are from the Fermi level, and states are counted down to −12 eV, or −17 for Y 4d, Al 3p and C 2p. A shell may have gaps between its marks, so its centre is a mean and needn't be a level. Weight in a distant band can pull a mark far out, and the centre too.", "Densities of states are of both spins, and are converged to about 5%, except beside narrow peaks and in dips. Those at the Fermi level are averaged over about 0.1 eV, so beside a steep edge they take in its tail.", "The rest of the states lies in shells that aren't named, such as most elements' outer s, or in no orbital, as between the atoms. Most metals' empty p shells aren't projected on, so their neighbours' counts and shares take in part of that weight.", "The d shell of Y is wide enough to take in part of the neighbours' states, so its weight in the filled states and at the Fermi level can be too high.", "The remaining notes are on the crystal's structure and ground state.", "r²SCAN can give a metal moments that are too large, or that the real one lacks, and can choose the wrong order."], "values": {"filled_shells": {"Y 4d": {"electrons_per_atom": 2.1, "centre_eV": null, "lower_mark_eV": null, "upper_mark_eV": -0.4}, "Mn 3d": {"electrons_per_atom": 5.7, "centre_eV": -2.73, "lower_mark_eV": -4.4, "upper_mark_eV": -0.8}, "Al 3p": {"electrons_per_atom": 2.5, "centre_eV": -2.58, "lower_mark_eV": -5.0, "upper_mark_eV": -0.8}, "C 2p": {"electrons_per_atom": 3.3, "centre_eV": -3.33, "lower_mark_eV": -4.6, "upper_mark_eV": -1.3}}, "states_at_the_fermi_level_per_eV_per_atom": 0.32, "mean_states_per_eV_per_atom_in_ranges_from_the_fermi_level": {"−1.5 to 0 eV": 0.61, "−0.3 to 0 eV": 0.44, "0 to 0.3 eV": 0.32, "0 to 1.5 eV": 0.67}, "shares_at_the_fermi_level_percent": {"Mn 3d": 57, "Y 4d": 18, "Al 3p": 10, "C 2p": 7, "the rest": 9}, "states_at_the_fermi_level_per_eV_per_atom_of_its_element": {"Y 4d": 0.29, "Mn 3d": 0.46, "Al 3p": 0.16, "C 2p": 0.11}}, "structure": {"cell": {"a": 3.842, "b": 10.968, "c": 7.275}, "sites": [["Y", "4c", 0, 0.456, 0.25], ["Mn", "8f", 0, 0.1642, 0.0617], ["Al", "4c", 0, 0.7364, 0.25], ["C", "4a", 0, 0, 0]], "relaxed_in": "r²SCAN", "starting_structure": "a calculated one from the Alexandria database"}, "ground_state": {"method": "r²SCAN", "program": "our DFT code", "energy_above_hull_meV_per_atom": 75, "magnetic_order": "antiferromagnetic"}, "notes_on_the_results": {"notes": ["Part of Y 4d lies far down, among the s bands, which pull its lower mark down to −7.9 eV, and can pull its centre too, which comes out at −2.60 eV, so neither is given as a value.", "Within 1.5 eV of the Fermi level the density of states, per eV and atom and averaged over about 0.1 eV, is highest (0.93) at +1.05 eV. Within 1.5 eV of the Fermi level it is lowest (0.28) at +0.10 eV."]}, "run_times": {"this_property": ["Our DFT code, r²SCAN single point with density of states (20 atoms, 180 k-points, 918-point k-mesh for the density of states, spin-polarised): 35 s on 16 vCPUs (AMD EPYC)."]}}